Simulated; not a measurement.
{"series": "On the (10-14) face of a dichloride of the CdCl₂ type, Sn(acac)₂ hands one acac to a metal atom, and leaves with one of the surface's halogen atoms", "what_changes": "the compound", "about": "These values are gathered from the members' own records, and the series may have further members that aren't given here. A pair of members is compared in the methods that have both. The methods disagree on it if two put it in opposite orders, each by more than any stated margin, and it's otherwise too close to tell if one is within that margin. Signs are counted likewise. A percentage is null where the mean size is within the margin. Agreement between methods doesn't show that they're right.", "quantities": [{"quantity": "the largest rise on the whole way from the reactants to the products, any desorption included, in eV", "methods_and_checks": ["A model of a step in thermal atomic layer etching. Materials and reagents are varied systematically, so this pair needn't be a known or workable etch. A star marks what is bound to the surface. Each gas is the one written molecule, though some would condense or form dimers, as those of Al and Ga do strongly. Plane-wave PAW DFT on slabs in the DFT code, with no zero-point terms. A learned potential proposed the structures, r²SCAN+rVV10 converged them, and any other method is a single point on those. This sort missed our check against the temperatures at which chlorosilanes begin to exchange Cl for F on fluoride powders, which tests only an order. Over 14 cases, the path's highest point over the free reagent in r²SCAN+rVV10 put 16 of 22 like pairs (73%) in the measured order, where the mark was 75% and chance gives 50%. No other reagent or sort of surface was tested. Si(CH₃)₄, which doesn't react, lay above SiCl₄ on 5 of the 5 fluorides that have both values, where the mark was 5 of 6. No single step's measured barrier was found. RPBE has no dispersion term, so can put a state that dispersion binds, as it does a large adsorbed molecule, far too high. The methods' agreement is therefore also counted without it. A search with twice the effort and another seed led DFT to a highest saddle or a product over 0.1 eV lower in 8 of 28 repeated cases (by up to 1.19 eV), and to another sort of outcome in 3. On bare oxides alone, it found a lower one in 4 of 7. "], "members": [{"member": "MgCl₂", "note": "Cl* + Sn(acac)₂ → acac* + SnCl(acac). acac is acetylacetonate. Sn goes to a bridging Cl of the same Mg atom. In r²SCAN+rVV10 this path's own products lie 0.4 eV above the saddle. In r²SCAN+rVV10 it is the leaving molecule's desorption (with any later settling of the surface), after the exchange, from the most strongly bound state that a separate search found, into which no path was calculated. Along the path alone it's 1.09 eV. ", "HSE06-D3(BJ)": 1.28, "rev-vdW-DF2": 1.13, "RPBE": 0.8, "ωB97M-V": 1.32}, {"member": "NiCl₂", "note": "Cl* + Sn(acac)₂ → acac* + SnCl(acac). acac is acetylacetonate. Sn goes to a bridging Cl of the same Ni atom. The path was followed only to where the leaving halogen is still bonded to the surface, so a saddle may follow, and the rise may be larger. HSE06-D3(BJ) is less sure here. No saddle was found on its path. Its own record lists a doubt. It counts from the gas bound at another site. ", "rev-vdW-DF2": 1.14, "RPBE": 0.4, "ωB97M-V": 1.37}]}, {"quantity": "the adsorption energy, in eV", "methods_and_checks": ["A model of a step in thermal atomic layer etching. Materials and reagents are varied systematically, so this pair needn't be a known or workable etch. A star marks what is bound to the surface. Each gas is the one written molecule, though some would condense or form dimers, as those of Al and Ga do strongly. Plane-wave PAW DFT on slabs in the DFT code, with no zero-point terms. A learned potential proposed the structures, r²SCAN+rVV10 converged them, and any other method is a single point on those. This sort missed our check against the temperatures at which chlorosilanes begin to exchange Cl for F on fluoride powders, which tests only an order. Over 14 cases, the path's highest point over the free reagent in r²SCAN+rVV10 put 16 of 22 like pairs (73%) in the measured order, where the mark was 75% and chance gives 50%. No other reagent or sort of surface was tested. Si(CH₃)₄, which doesn't react, lay above SiCl₄ on 5 of the 5 fluorides that have both values, where the mark was 5 of 6. No single step's measured barrier was found. RPBE has no dispersion term, so can put a state that dispersion binds, as it does a large adsorbed molecule, far too high. The methods' agreement is therefore also counted without it. A search with twice the effort and another seed led DFT to a highest saddle or a product over 0.1 eV lower in 8 of 28 repeated cases (by up to 1.19 eV), and to another sort of outcome in 3. On bare oxides alone, it found a lower one in 4 of 7. "], "members": [{"member": "MgCl₂", "note": "Cl* + Sn(acac)₂ → acac* + SnCl(acac). acac is acetylacetonate. The gas is bound as an adduct, by its Sn to the surface's Cl. In the adsorbed complex one of an acac's two O has largely left its centre for the reacting atom, and values that count from or to this state include that.", "r²SCAN+rVV10": -1.7, "HSE06-D3(BJ)": -1.79, "rev-vdW-DF2": -1.58, "RPBE": -0.18, "ωB97M-V": -1.82}, {"member": "NiCl₂", "note": "Cl* + Sn(acac)₂ → acac* + SnCl(acac). acac is acetylacetonate. The gas is bound as an adduct, by its Sn to the surface's Cl. Its own record lists a doubt.", "r²SCAN+rVV10": -1.56, "HSE06-D3(BJ)": -1.53, "rev-vdW-DF2": -1.34, "RPBE": 0.4, "ωB97M-V": -1.7}], "agreement": {"margin": 0.03, "all methods but RPBE": {"on_each_member's_sign": {"agree": 2, "disagree": 0}, "on_each_pair's_order": {"agree": 1, "disagree": 0}}, "all methods": {"on_each_member's_sign": {"agree": 1, "disagree": 1}, "on_each_pair's_order": {"agree": 1, "disagree": 0}}, "HSE06-D3(BJ) against r²SCAN+rVV10": {"on_each_member's_sign": {"agree": 2, "disagree": 0}, "on_each_pair's_order": {"agree": 1, "disagree": 0}, "mean_difference": -0.03, "mean_absolute_difference_as_percent_of_the_mean_size": 3.7, "mean_absolute_difference_in_changes_between_members_as_percent_of_their_mean_size": 85.7}, "rev-vdW-DF2 against r²SCAN+rVV10": {"on_each_member's_sign": {"agree": 2, "disagree": 0}, "on_each_pair's_order": {"agree": 1, "disagree": 0}, "mean_difference": 0.17, "mean_absolute_difference_as_percent_of_the_mean_size": 10.4, "mean_absolute_difference_in_changes_between_members_as_percent_of_their_mean_size": 71.4}, "ωB97M-V against r²SCAN+rVV10": {"on_each_member's_sign": {"agree": 2, "disagree": 0}, "on_each_pair's_order": {"agree": 1, "disagree": 0}, "mean_difference": -0.13, "mean_absolute_difference_as_percent_of_the_mean_size": 8.0, "mean_absolute_difference_in_changes_between_members_as_percent_of_their_mean_size": 14.3}, "RPBE against r²SCAN+rVV10": {"on_each_member's_sign": {"agree": 1, "disagree": 1}, "on_each_pair's_order": {"agree": 1, "disagree": 0}, "mean_difference": 1.74, "mean_absolute_difference_as_percent_of_the_mean_size": 106.7, "mean_absolute_difference_in_changes_between_members_as_percent_of_their_mean_size": 314.3}}}, {"quantity": "the reaction energy, in eV", "methods_and_checks": ["A model of a step in thermal atomic layer etching. Materials and reagents are varied systematically, so this pair needn't be a known or workable etch. A star marks what is bound to the surface. Each gas is the one written molecule, though some would condense or form dimers, as those of Al and Ga do strongly. Plane-wave PAW DFT on slabs in the DFT code, with no zero-point terms. A learned potential proposed the structures, r²SCAN+rVV10 converged them, and any other method is a single point on those. This sort missed our check against the temperatures at which chlorosilanes begin to exchange Cl for F on fluoride powders, which tests only an order. Over 14 cases, the path's highest point over the free reagent in r²SCAN+rVV10 put 16 of 22 like pairs (73%) in the measured order, where the mark was 75% and chance gives 50%. No other reagent or sort of surface was tested. Si(CH₃)₄, which doesn't react, lay above SiCl₄ on 5 of the 5 fluorides that have both values, where the mark was 5 of 6. No single step's measured barrier was found. RPBE has no dispersion term, so can put a state that dispersion binds, as it does a large adsorbed molecule, far too high. The methods' agreement is therefore also counted without it. A search with twice the effort and another seed led DFT to a highest saddle or a product over 0.1 eV lower in 8 of 28 repeated cases (by up to 1.19 eV), and to another sort of outcome in 3. On bare oxides alone, it found a lower one in 4 of 7. "], "members": [{"member": "MgCl₂", "note": "Cl* + Sn(acac)₂ → acac* + SnCl(acac). acac is acetylacetonate.", "r²SCAN+rVV10": -0.6, "HSE06-D3(BJ)": -0.65, "rev-vdW-DF2": -0.59, "RPBE": -0.43, "ωB97M-V": -0.64}, {"member": "NiCl₂", "note": "Cl* + Sn(acac)₂ → acac* + SnCl(acac). acac is acetylacetonate. HSE06-D3(BJ) is less sure here. Its own record lists a doubt.", "r²SCAN+rVV10": -0.31, "HSE06-D3(BJ)": -0.29, "rev-vdW-DF2": -0.2, "RPBE": 0.04, "ωB97M-V": -0.34}], "agreement": {"margin": 0.03, "all methods but RPBE": {"on_each_member's_sign": {"agree": 2, "disagree": 0}, "on_each_pair's_order": {"agree": 1, "disagree": 0}}, "all methods": {"on_each_member's_sign": {"agree": 1, "disagree": 1}, "on_each_pair's_order": {"agree": 1, "disagree": 0}}, "HSE06-D3(BJ) against r²SCAN+rVV10": {"on_each_member's_sign": {"agree": 2, "disagree": 0}, "on_each_pair's_order": {"agree": 1, "disagree": 0}, "mean_difference": -0.015, "mean_absolute_difference_as_percent_of_the_mean_size": 7.7, "mean_absolute_difference_in_changes_between_members_as_percent_of_their_mean_size": 24.1}, "rev-vdW-DF2 against r²SCAN+rVV10": {"on_each_member's_sign": {"agree": 2, "disagree": 0}, "on_each_pair's_order": {"agree": 1, "disagree": 0}, "mean_difference": 0.06, "mean_absolute_difference_as_percent_of_the_mean_size": 13.2, "mean_absolute_difference_in_changes_between_members_as_percent_of_their_mean_size": 34.5}, "ωB97M-V against r²SCAN+rVV10": {"on_each_member's_sign": {"agree": 2, "disagree": 0}, "on_each_pair's_order": {"agree": 1, "disagree": 0}, "mean_difference": -0.035, "mean_absolute_difference_as_percent_of_the_mean_size": 7.7, "mean_absolute_difference_in_changes_between_members_as_percent_of_their_mean_size": 3.4}, "RPBE against r²SCAN+rVV10": {"on_each_member's_sign": {"agree": 1, "disagree": 1}, "on_each_pair's_order": {"agree": 1, "disagree": 0}, "mean_difference": 0.26, "mean_absolute_difference_as_percent_of_the_mean_size": 57.1, "mean_absolute_difference_in_changes_between_members_as_percent_of_their_mean_size": 62.1}}}]}